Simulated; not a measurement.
{"title": "First ligand exchange, on hydroxylated wurtzite ZnO(0001), with 5.6 bridging OH per nm²: TiCl₄ binds at O–H and loses Cl as HCl", "sort": "first ligand exchange", "process": "Steps of this sort occur in a precursor's half-cycle of atomic layer deposition. These molecules and this surface are one of many combinations that were calculated for comparison, and need not be a working process.", "equation": "O–H* + TiCl₄ → O–TiCl₃* + HCl", "notation": "A star marks what is bound to the surface.", "surface": "hydroxylated wurtzite ZnO(0001), with 5.6 bridging OH per nm²", "molecules": ["TiCl₄, titanium tetrachloride", "HCl, hydrogen chloride"], "series": [{"series": "on several surfaces: TiCl₄ binds at X–H and loses Cl as HCl", "what_changes": "the surface", "here": "hydroxylated wurtzite ZnO(0001), with 5.6 bridging OH per nm²"}, {"series": "on hydroxylated wurtzite ZnO(0001), with 5.6 bridging OH per nm²: MCl₄ binds at O–H and loses Cl as HCl", "what_changes": "the central atom M", "here": "Ti"}, {"series": "on hydroxylated wurtzite ZnO(0001), with 5.6 bridging OH per nm²: TiL₄ binds at O–H and loses L as HL", "what_changes": "the ligand L", "here": "Cl"}], "method": {"slab": "The slab was cut from the bulk crystal, with 4 bilayers, of which the lowest 2 are held. It has one OH for every two top Zn, at places that were sought with the learned potential PET-MAD and ranked in r²SCAN+rVV10. Its back has H on half of the O, which fills its bands. The cell has r²SCAN+rVV10's own lattice constants. The slab is undoped, so the field of the crystal's spontaneous polarisation isn't screened by carriers. For this record DFT relaxed all but the 54 held atoms of the slab's 114 (Zn₄₈H₁₂O₅₄), in a periodic cell of 11.17 by 11.17 Å at 120° (1.08 nm²) that is 27.5 Å high. Any DFT that went into making the slab beforehand, as for its lattice constants, was done in our DFT code, another plane-wave PAW code.", "dft": "Plane-wave PAW DFT in VASP 6.6.1, with a cutoff of 500 eV, the Γ point alone, Gaussian smearing of 0.01 eV and a dipole correction. Each gas is one molecule in a box, at the same cutoff. The PAW datasets are VASP's Cl_h, H_GW, O_GW_new, Ti_sv_GW and Zn_GW, whose projectors are applied in real space on slabs. Structures were converged on r²SCAN+rVV10's own forces, to 0.03 eV/Å unless a doubt says otherwise, by our optimiser, in which a learned potential only chooses the next point, or for some of this step's minima by a preconditioned L-BFGS on DFT's forces alone. Each energy is then a single point from a fresh start, with its total moment held at a whole number. Where a closed shell on a slab had orbitals that polarise easily, or a narrow gap, a start with opposed moments was tried too, and a triplet if that won, if the gap was narrow or, in r²SCAN+rVV10, if one atom had filled and empty levels close together. A molecule with a small gap was tried at other total moments. Other methods began from r²SCAN+rVV10's moments, and on a slab kept an open shell's total. The lowest state is given, and that search can miss a lower one. The values in HSE06-D3(BJ), rev-vdW-DF2 and RPBE are such single points on r²SCAN+rVV10's structures, and not those methods' own minima or saddles. RPBE has no dispersion term, so can put a state that dispersion binds, as it does a large adsorbed molecule, far too high. Short launches in RPBE start each run, seed its spins, and print the charges of r²SCAN+rVV10's orbitals, which they then hold still. Their energies and forces, of which VASP can warn, aren't used.", "search": "Paths were searched with the potential PET-MAD (PET-MAD-S 1.6, learned from r²SCAN without spin), with D3(BJ) added. From 16 choices of reacting atoms it relaxed 223 poses with the bonds half made, tried to climb from 42 of them to saddles, and drove the bonds from 52 other starts, and found 10 paths, repeats included. The choices were of these sorts: at an OH bonded to three Zn, with that group's own hydrogen; at an OH bonded to three Zn, with the proton of a neighbour, an OH bonded to three Zn; at an O atom bonded to four Zn, with the proton of a neighbour, an OH bonded to three Zn; at an OH bonded to three Zn, with that group's own hydrogen, from a start that also touches an O atom bonded to four Zn; at an OH bonded to three Zn, with that group's own hydrogen, from a start that also touches an OH bonded to three Zn. A second learned potential made 169 further searches for saddles and relaxed 200 poses of the adsorbed gas. 4 of the lowest paths were then tried in DFT. A path, or another reaction altogether, may exist.", "zero_point_terms": "They are harmonic, from the vibrations of 14 atoms at and around the reacting bonds, with all the others held. Each is for r²SCAN+rVV10's own states, and needn't suit a method whose value is between others. DFT's are from central differences of 0.03 Å, which soften the turning of an X–H, so that a free H₂'s or HF's reads up to about 200i cm⁻¹. "}, "known_errors": ["This sort of step missed our check against measurements. Against 4 measured apparent activation energies, of silanes with silica's OH and of water with Al–CH₃, with zero-point terms added, r²SCAN+rVV10 was off by 0.27 eV on average (31% of their mean size), and too low in 2. On the same structures the error was 0.26 eV (30%) in HSE06-D3(BJ), 0.28 eV (33%) in rev-vdW-DF2, 0.48 eV (56%) in RPBE. Of 5 differences over 0.3 eV between those cases, r²SCAN+rVV10 had the right sign in 3, and was off by 0.45 eV (55%) on average. One reference was measured in supercritical CO₂, and one is our slope through two measured rates. No barrier of a metal precursor, or on a nitride, was checked. As a rough test of energies, one molecule's ligand exchanges in r²SCAN+rVV10 released this share of a whole cycle's measured heat, which includes the film's condensation: 72% for Al₂O₃. These checks, and any counts of repeated searches, are from calculations in our DFT code, another code. On our DFT code's structures for 81 cases, VASP's barriers and energies differed from that code's by a mean 0.016 eV in r²SCAN+rVV10 (1.4% of their mean size), by 0.009 eV or less in HSE06-D3(BJ) and RPBE (under 1%), and by 0.031 eV in rev-vdW-DF2 (3%). In the 38 quickest of 64 cases that were repeated whole, r²SCAN+rVV10's values differed by a median 0.013 eV (1%). But three of those searches ended with another path or site, and had values up to fourfold, or 1.5 eV, apart.", "In 97 random steps of this kind, searched with one potential, a second search with twice the tries found a path more than 0.1 eV lower, or one with no barrier, in 16, where barriers averaged 0.9 eV. Three slower ones hadn't ended, and neither search can find a mechanism that wasn't among its routes.", "In our DFT code, a finer k-mesh moved barriers and reaction energies by under 0.01 eV on average (under 1%), and by 0.17 eV at most.", "Energies are electronic ones, extrapolated to no smearing, with no zero-point, thermal or entropy terms and no spin–orbit coupling. They hold for this slab and coverage, and the slab's size wasn't varied for this case."], "doubts": ["Some of these results are doubtful; see the notes after them."], "reacting_bonds": {"where_the_product's_search_began": "at an OH bonded to three Zn, with the proton of a neighbour, an OH bonded to three Zn", "bonds_to_form": ["H109–Cl117", "Ti115–O106"], "bonds_to_break": ["O103–H109"], "pairs_that_the_search_drew_together": ["H112–O103"], "bonds_free_to_break_or_stay": ["Ti115–Cl117", "O106–H112"]}, "outcome": "No path for this step was found, so the barrier is unknown. One search ended thus: “The search hadn't ended after 189 DFT calculations.” The surface after the step is the product that the potential put first, relaxed by DFT. The lowest product found is another.", "values": [{"quantity": "barrier", "definition": "No path was found.", "eV": null}, {"quantity": "reaction energy", "definition": "The energy of the products apart less that of the reactants apart. It's negative where the step releases energy.", "eV": {"r²SCAN+rVV10": -2.43, "HSE06-D3(BJ)": -2.76, "rev-vdW-DF2": -2.12, "RPBE": -1.34}, "agreement": "The slab's 3 methods with dispersion agree on the sign, and span 0.64 eV, or 26% of r²SCAN+rVV10's value. RPBE, without dispersion, has the same sign as r²SCAN+rVV10.", "zero_point_term_to_add_eV": {"r²SCAN+rVV10": -0.08}}, {"quantity": "reaction energy to the lowest product found", "definition": "The same equation's energy, to the lowest product found, which DFT relaxed from a like state that this or another case had reached on the same face. This case's series take this value. Its route or site, before it relaxed: with a proton also moved between the face's own O atoms, which the equation doesn't show. In it O103 is bonded to Ti115 and Zn97; O106 is bonded to Ti115 and Zn92; H112 is bonded to O107; Ti115 is bonded to O106, O103, Cl118, Cl116 and Cl119.", "eV": {"r²SCAN+rVV10": -2.71, "HSE06-D3(BJ)": -3.13, "rev-vdW-DF2": -2.48, "RPBE": -1.78}, "agreement": "The slab's 3 methods with dispersion agree on the sign, and span 0.65 eV, or 24% of r²SCAN+rVV10's value. RPBE, without dispersion, has the same sign as r²SCAN+rVV10."}], "notes": ["HSE06-D3(BJ)'s exact exchange is on VASP's coarser grid (PRECFOCK = Fast). "], "states": {"about": "All of these are r²SCAN+rVV10's, unless a key names another method. An atom's number is its place in the cell, and a bonded neighbour is any atom within about 1.3 times the sum of the covalent radii, which at a saddle can be a mere contact. Stiff vibrations are the harmonic ones above 1300 cm⁻¹, of the atoms around the reacting bonds alone. A slab's gap and edges are those of the whole thin slab at its k-points, surface states and underside included, so they aren't the material's own. Where a molecule has no bound empty level, its LUMO is a state of its box. The dipole is the whole cell's, and is positive where its positive end is on top. Bader's charges are from VASP's smooth valence density, in basins that critic2 found, and in tests lay up to 0.23 e from those of our DFT code (about 6% of Si's, and 10% of H's). ", "in_order": [{"state": "the surface before the step", "is": "a minimum", "lengths_Å": {"O103–H109": 0.96, "H112–O103": 3.36, "O106–H112": 0.96}, "stiff_vibrations_per_cm": [3816, 3816], "bonded_neighbours_Å": {"O103": "H109 0.96, Zn97 2.10, Zn92 2.20, Zn95 2.20", "O106": "H112 0.96, Zn102 2.10, Zn92 2.20, Zn94 2.21", "H109": "O103 0.96", "H112": "O106 0.96"}, "bader_charges_e": {"O103": -1.3, "O106": -1.3, "H109": 0.6, "H112": 0.6}, "gap_eV": {"r²SCAN+rVV10": 1.53, "HSE06-D3(BJ)": 2.82}, "band_edges_from_the_vacuum_eV": {"r²SCAN+rVV10": {"highest_filled": -4.21, "lowest_empty": -2.68}, "HSE06-D3(BJ)": {"highest_filled": -4.97, "lowest_empty": -2.15}}, "dipole_e_Å": 0.35}, {"state": "the arriving gas", "is": "a molecule of TiCl₄", "lengths_Å": {"Ti115–Cl117": 2.17}, "bonded_neighbours_Å": {"Ti115": "Cl119 2.17, Cl118 2.17, Cl116 2.17, Cl117 2.17", "Cl117": "Ti115 2.17"}, "bader_charges_e": {"Ti115": 2.01, "Cl117": -0.5}, "homo_lumo_gap_eV": {"r²SCAN+rVV10": 4.08, "HSE06-D3(BJ)": 5.12}}, {"state": "the surface after the step", "is": "a minimum", "lengths_Å": {"Ti115–O106": 1.68, "H112–O103": 0.96, "O106–H112": 3.43}, "stiff_vibrations_per_cm": [3800], "bonded_neighbours_Å": {"O103": "H112 0.96, Zn97 2.02, Zn95 2.12, Zn92 2.20", "O106": "Ti115 1.68, Zn102 1.97", "H112": "O103 0.96", "Ti115": "O106 1.68, O105 1.96, Cl119 2.22, Cl116 2.50, Cl118 2.51"}, "bader_charges_e": {"O103": -1.3, "O106": -1.01, "H112": 0.64, "Ti115": 2.12}, "gap_eV": {"r²SCAN+rVV10": 1.62, "HSE06-D3(BJ)": 2.93}, "band_edges_from_the_vacuum_eV": {"r²SCAN+rVV10": {"highest_filled": -6.21, "lowest_empty": -4.59}, "HSE06-D3(BJ)": {"highest_filled": -7.06, "lowest_empty": -4.13}}, "dipole_e_Å": -0.84, "other_bonds_since_the_reactants": "Zn92–Cl118, Zn99–Cl116 and O105–Ti115 formed, and Zn91–O105, Zn92–O106, Zn94–O106 and Zn99–O105 parted"}, {"state": "the leaving gas", "is": "a molecule of HCl", "lengths_Å": {"H109–Cl117": 1.28}, "stiff_vibrations_per_cm": [2976], "bonded_neighbours_Å": {"H109": "Cl117 1.28", "Cl117": "H109 1.28"}, "bader_charges_e": {"H109": 0.29, "Cl117": -0.29}, "homo_lumo_gap_eV": {"r²SCAN+rVV10": 7.79, "HSE06-D3(BJ)": 8.31}}]}, "structures": {"about": "Positions in Å of the reacting groups and the atoms that hold them, with the vacuum along +z. The slab is periodic in its plane, so two bonded atoms may be printed a cell apart. The minima and saddles are r²SCAN+rVV10's.", "the surface before the step": "Zn92 0.67 8.03 15.58; Zn94 0.67 4.80 15.58; Zn95 0.68 11.26 15.58; Zn97 -1.87 9.65 15.32; Zn99 -1.87 3.19 15.32; Zn102 -1.88 6.42 15.32; O103 -0.31 9.64 16.71; O105 -0.31 3.19 16.71; O106 -0.31 6.42 16.71; H109 -0.44 9.64 17.67; H112 -0.45 6.42 17.67", "the surface after the step": "Zn92 0.79 8.16 15.66; Zn94 0.88 4.77 15.31; Zn95 0.65 11.31 15.61; Zn97 -1.83 9.59 15.35; Zn99 -2.00 3.26 15.39; Zn102 -2.00 6.42 15.33; O103 -0.32 9.76 16.69; O105 0.89 4.58 17.33; O106 -1.69 6.44 17.27; H112 -0.35 9.58 17.63; Ti115 -0.59 5.56 18.17; Cl116 -1.80 3.42 17.74; Cl118 1.15 7.37 18.03; Cl119 -0.94 5.69 20.36"}, "notes_on_the_results": {"doubts": ["Off the path, the search met a minimum at -3.82 eV in r²SCAN+rVV10, in which bonds have already changed (O106–H112 parted). So there may be an easier way, and no value counts from it."]}, "run_times": ["search for the step's paths with the learned potential PET-MAD and D3(BJ) (119 atoms): 13,572 s on 16 vCPUs (AMD EPYC).", "first guesses at the step's saddles with the learned potential PET-MAD and D3(BJ) (119 atoms): 532 s on 16 vCPUs (AMD EPYC).", "searches for saddles and their ends with a learned potential, and not DFT, 3 runs (119 atoms): 29 to 714 s each on one shared H100.", "turning groups about their bonds, with no energies: 4 s on 4 vCPUs (AMD EPYC).", "relaxations with a learned potential, and not DFT, 2 runs (117 to 119 atoms): 36 to 66 s each on one shared H100.", "checks of the proposed structures with the learned potential PET-MAD and D3(BJ), 2 runs (119 atoms): 105 to 239 s each on 8 vCPUs (AMD EPYC).", "r²SCAN+rVV10 relaxation in VASP, with the learned potential PET-MAD choosing the steps, 10 runs (114 to 119 atoms): 691 to 2,327 s each on 32 vCPUs (AMD EPYC, Intel Xeon).", "r²SCAN+rVV10 single point in VASP, after a rough start in RPBE, 11 runs (114 to 119 atoms): 551 to 1,877 s each on 32 vCPUs (AMD EPYC, Intel Xeon).", "r²SCAN+rVV10 relaxation of a molecule in VASP, with the learned potential PET-MAD choosing the steps, 2 runs (2 to 5 atoms): 67 to 191 s each on 8 vCPUs (AMD EPYC).", "r²SCAN+rVV10 single point of a molecule in VASP, after a rough start in RPBE, 2 runs (2 to 5 atoms): 94 to 210 s each on 8 vCPUs (AMD EPYC).", "r²SCAN+rVV10 search for saddles and their ends in VASP, with the learned potential PET-MAD choosing the steps (119 atoms): 86,563 s on 32 vCPUs (AMD EPYC).", "search for the lowest product with the learned potential PET-MAD and D3(BJ) (119 atoms): 396 s on 16 vCPUs (AMD EPYC).", "relaxations with the learned potential PET-MAD and D3(BJ) (117 atoms): 73 s on 16 vCPUs (AMD EPYC).", "r²SCAN+rVV10 relaxation in VASP, by a preconditioned L-BFGS (117 atoms): 2,275 s on 32 vCPUs (Intel Xeon).", "rev-vdW-DF2 single point in VASP, after a rough start in RPBE, 3 runs (114 to 117 atoms): 514 to 1,844 s each on 16 vCPUs (Intel Xeon).", "RPBE single point in VASP, after a rough start in RPBE, 3 runs (114 to 117 atoms): 444 to 864 s each on 16 vCPUs (Intel Xeon).", "HSE06-D3(BJ) single point in VASP, after a rough start in RPBE, 3 runs (114 to 117 atoms): 1,379 to 6,977 s each on 32 vCPUs (AMD EPYC, Intel Xeon).", "rev-vdW-DF2 single point of a molecule in VASP, after a rough start in RPBE, 2 runs (2 to 5 atoms): 29 to 841 s each on 8 vCPUs (AMD EPYC, Intel Xeon).", "RPBE single point of a molecule in VASP, after a rough start in RPBE, 2 runs (2 to 5 atoms): 12 to 155 s each on 8 vCPUs (AMD EPYC, Intel Xeon).", "HSE06-D3(BJ) single point of a molecule in VASP, after a rough start in RPBE, 2 runs (2 to 5 atoms): 17 to 67 s each on 8 vCPUs (AMD EPYC, Intel Xeon).", "r²SCAN+rVV10 force constants by finite differences in VASP, 2 runs (114 to 117 atoms): 11,671 to 27,043 s each on 32 vCPUs (AMD EPYC).", "r²SCAN+rVV10 force constants by finite differences in VASP, 2 runs (2 to 5 atoms): 242 to 1,065 s each on 8 vCPUs (Intel Xeon)."]}